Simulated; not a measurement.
{"fragment": "WHCl5", "formula": "WHCl5", "face": "W(110)", "about": "Part of a network of reactions for the thermal atomic layer deposition of W on itself. The slab was cut from the crystal at rev-vdW-DF2's lattice (a = 3.172 Å), and is 6.7 Å thick, with its lowest 50% of atoms held. In rev-vdW-DF2's tests of this slab with Cl, CO and an adatom, a finer k-mesh than the energies' moved an energy of adsorption by up to 0.04 eV (2.1%), a wider cell (where the site was the same) by 0.010 eV (0.5%), and more held layers by 0.02 eV (0.8%), where the percentages are of those energies' mean size.", "method": "Plane-wave PAW DFT. rev-vdW-DF2 made the structures and vibrations, from starts that learned potentials proposed, and r²SCAN+rVV10, optB88-vdW and RPBE are single points on those structures. optB88-vdW is close kin to rev-vdW-DF2, so their agreement shows little, and RPBE has no dispersion, so it binds large fragments too weakly. A star marks what is adsorbed. Each fragment is alone in its cell on a clean face, where a film that grows is crowded and rough. Energies are electronic, with no zero-point energy unless they say so. The slab is W64, with its lowest 32 atoms held, in a cell of 1.14 nm² by 25 Å, with a dipole correction. Its k-mesh is 3×3 for structures and 3×3 for energies, which are extrapolated from a Gaussian smearing of 0.2 eV. Each energy had a search for lower electronic states. rev-vdW-DF2's also tested for a magnet, and the other methods have spin only where it found one. Free molecules and solids were relaxed in rev-vdW-DF2 too, in cells and meshes of their own, and each method has one cutoff for them and the slab. Atoms count as bonded within 1.22 times the sum of their covalent radii plus 0.1 Å, and hollows of different stacking aren't told apart. Wavenumbers are with the slab held still, so by the reduced mass the stretch of a bond to one of its atoms is too low, by up to about half where that atom is much the lighter.", "search": "The learned potential PET-MAD relaxed 112 starts, which were made by docking it at random sites. It then tried 96 changes to the lowest. Another learned potential relaxed 144 more starts. DFT relaxed 5 of the proposed structures.", "known_errors": ["Against 9 binding energies of H, O and small molecules on Ru, Rh and Ir, derived from measurements, the mean absolute error was 0.33 eV (29% of the mean size) in rev-vdW-DF2, 0.49 (43%) in r²SCAN+rVV10, 0.33 (29%) in optB88-vdW and 0.29 (25%) in RPBE. In rev-vdW-DF2, all of them were too strong. RPBE's error is mostly that of NH₃ and two alkanes, which it binds too weakly or not at all. In rev-vdW-DF2, 7 differences between them of over 0.2 eV (0.61 on average) were 25% off, and 100% had the right sign. So rev-vdW-DF2 missed our pass mark (0.2 eV and 25%, with differences under 50% off and 85% right in sign). Trends between faces are barely tested. No measured case had a halogen, a precursor or a large ligand, or was on Mo or a compound.", "In all 26 whole reactions that were checked against tabulated enthalpies (of metal halides, carbonyls and RuO₄), all four methods put the way from the gaseous precursor to the film too far uphill, by a mean 1.6 to 1.9 eV a molecule (47% to 57% of the mean size). Their spread doesn't show this error, and how it's shared among the steps is unknown.", "A random 75 early fragments were searched again, about three times as hard and from another seed. In rev-vdW-DF2 that found a state over 0.1 eV lower (3% of a mean formation energy) in 6 of them, by at most 0.8 eV. The larger ones among them had had about 50 to 65 starts on PET-MAD, where later ones have 112."], "first_starts_that_became_something_else_on_PET-MAD": {"WHCl3* + 2 Cl*": 29, "WHCl2* + 3 Cl*": 21, "WHCl4* + Cl*": 17, "WCl4* + Cl* + H*": 15, "others": 15}, "formation_energy_eV": {"reaction": "W(solid) + 5 HCl(g) → WHCl5* + 2 H2(g)", "rev-vdW-DF2": -5.84, "r²SCAN+rVV10": -6.52, "optB88-vdW": -6.06, "RPBE": -3.46, "range": "3.06 eV, 56% of their mean size (0.68 eV without RPBE)", "signs": "agree"}, "in_rev-vdW-DF2": {"bonded": "W to 3 W; Cl to 2 W (×2); Cl to 1 W (×2); H to 3 W", "bonds_to_the_slab_Å": {"W1–W(s)": [2.59, 3.17, 3.17], "Cl2–W(s)": [2.56, 2.58], "Cl3–W(s)": [2.55], "Cl4–W(s)": [2.56, 2.58], "Cl6–W(s)": [2.55], "H7–W(s)": [1.87, 1.87, 1.99]}, "own_bonds_Å": {"W1–Cl2": 2.67, "W1–Cl3": 2.39, "W1–Cl4": 2.67, "W1–Cl5": 2.33, "W1–Cl6": 2.39, "W1–H7": 1.84}, "bader_charge_e": -1.87, "bader_charges_e": {"W1": 1.38, "Cl2": -0.57, "Cl3": -0.53, "Cl4": -0.57, "Cl5": -0.52, "Cl6": -0.53, "H7": -0.53}, "work_function_eV": {"clean": 5.02, "with_it": 5.36}, "d_band_centre_of_the_bonded_atoms_when_clean_eV": 0.0, "moment_of_the_cell_μB": 0.42, "largest_move_of_a_slab_atom_Å": 0.14, "wavenumbers_cm-1": "38 45 81 84 106 107 134 144 156 169 174 192 194 242 242 289 293 338 639 1506 1568", "poses_and_their_eV_above_it_on_the_structures_mesh": [["W to 3 W; Cl to 2 W (×2); Cl to 1 W (×2); H to 3 W", 0.0], ["W to 3 W; Cl to 3 W; Cl to 1 W (×2); Cl to 2 W; H to 3 W", 0.12], ["W to 3 W; Cl to 2 W; Cl to 1 W (×2); Cl to 3 W; H to 3 W", 0.15]], "structure_Å": "W1 0.00 0.00 2.34; Cl2 2.56 0.73 2.17; Cl3 -2.31 -0.53 2.66; Cl4 0.16 -2.66 2.17; Cl5 0.75 -0.53 4.49; Cl6 -0.27 2.35 2.66; H7 -0.75 0.53 0.75; W(s) -0.28 2.23 0.11; W(s) 0.72 -0.51 -0.10; W(s) -2.20 -0.48 0.11; W(s) 2.48 2.17 0.03; W(s) 3.42 -0.45 0.07; W(s) 1.56 -3.08 0.07; W(s) -1.22 -3.07 0.03"}, "doubts": ["Some of these results are doubtful; see the notes after them."], "notes_on_the_results": {"doubts": ["It has a pose 0.27 eV lower in rev-vdW-DF2 that counts as broken, though its W–Cl distance is only 3.20 Å, so its energy depends on where a bond is taken to end.", "In DFT 2 of its 5 starts didn't stay whole, and the lowest of those became WHCl4* + Cl*, so this minimum may be a high and short-lived one, whose energy is no guide to how strongly the face binds it."]}, "run_times": ["a search for a fragment's poses with the learned potential PET-MAD (71 atoms): 636 s on 16 vCPUs (AMD EPYC).", "relaxations with a learned potential, and not DFT (71 atoms): 18 s on one shared H100.", "rev-vdW-DF2 relaxation of a slab, 6 runs (64 to 71 atoms): 78 to 757 s each on 16 vCPUs (AMD EPYC, Intel Xeon).", "rev-vdW-DF2 single point on a slab, with a search for lower electronic states, 3 runs (64 to 71 atoms): 122 to 387 s each on 16 vCPUs (AMD EPYC, Intel Xeon).", "r²SCAN+rVV10 single point on a slab, with a search for lower electronic states, 2 runs (64 to 71 atoms): 151 to 364 s each on 16 vCPUs (AMD EPYC).", "optB88-vdW single point on a slab, with a search for lower electronic states, 2 runs (64 to 71 atoms): 45 to 1,328 s each on 16 vCPUs (AMD EPYC, Intel Xeon).", "RPBE single point on a slab, with a search for lower electronic states, 2 runs (64 to 71 atoms): 29 to 319 s each on 16 vCPUs (AMD EPYC).", "rev-vdW-DF2 force constants of an adsorbate by finite differences in the DFT code, 2 runs (71 atoms): 1,184 to 5,480 s each on 16 vCPUs (AMD EPYC, Intel Xeon)."]}